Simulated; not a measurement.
{"formula": "Cu6MgOF11", "space_group": "P1", "property": "electric field gradients and quadrupole couplings", "method": {"name": "r²SCAN+U (U = 3 eV on Cu)", "program": "dft", "known_error": "In our tests on 74 crystals, none a known magnet or with a U, 83 quadrupole couplings lay typically 10% from the measured ones, but small ones can be far off, and in four salts with nearly degenerate d orbitals Fe's Mössbauer splittings were mostly 1.6 to 3 times too large."}, "notes": ["The gradients are for atoms at rest. Vzz is the tensor's principal value of largest size. A coupling is the size of eQVzz/h, for the isotope's tabulated quadrupole moment Q (Stone, IAEA, INDC(NDS)-0833, 2021). A site's number counts its element's sites in the structure's order.", "The gradients are those of the magnetic state, whose order, uneven filling of the orbitals or slight distortion can give a site a gradient or an asymmetry that the structure's symmetry forbids. Where it makes a site's atoms differ, the largest is given. An NQR line leaves out the hyperfine field of that order, which would split it.", "The remaining notes are on the crystal's structure and ground state.", "In our tests on five chlorides and bromides, the gap in r²SCAN with a U was up to 1.5 eV too narrow. We have tested no fluoride, whose gap may be several eV too narrow.", "r²SCAN+U can choose the wrong magnetic order, or give one to a crystal that really has none."], "caution": "Some of these results are doubtful; see the notes after them.", "values": {"sites": {"Cu1": {"Vzz_1e21_V_per_m2": 6.99, "asymmetry": 0.44, "Vzz_axis": "at 34° to its shortest bond (to O)", "isotope": "63Cu", "quadrupole_coupling_size_MHz": 37.2, "highest_NQR_line_MHz": 19.2}, "Cu2": {"Vzz_1e21_V_per_m2": 15.8, "asymmetry": 0.99, "isotope": "63Cu", "quadrupole_coupling_size_MHz": 83.9, "highest_NQR_line_MHz": 48.3}, "Cu3": {"Vzz_1e21_V_per_m2": -19.9, "asymmetry": 0.32, "Vzz_axis": "at 89° to its shortest bond (to F)", "isotope": "63Cu", "quadrupole_coupling_size_MHz": 106, "highest_NQR_line_MHz": 53.8}, "Cu4": {"Vzz_1e21_V_per_m2": -23.0, "asymmetry": 0.45, "Vzz_axis": "at 90° to its shortest bond (to F)", "isotope": "63Cu", "quadrupole_coupling_size_MHz": 123, "highest_NQR_line_MHz": 63.3}, "Cu5": {"Vzz_1e21_V_per_m2": 3.51, "asymmetry": 0.5, "Vzz_axis": "at 75° to its shortest bond (to O)", "isotope": "63Cu", "quadrupole_coupling_size_MHz": 18.6, "highest_NQR_line_MHz": 9.7}, "Cu6": {"Vzz_1e21_V_per_m2": -22.9, "asymmetry": 0.15, "Vzz_axis": "at 87° to its shortest bond (to F)", "isotope": "63Cu", "quadrupole_coupling_size_MHz": 122, "highest_NQR_line_MHz": 61.2}, "Mg": {"Vzz_1e21_V_per_m2": -0.86, "asymmetry": 0.86, "isotope": "25Mg", "quadrupole_coupling_size_MHz": 4.15, "highest_NQR_line_MHz": 1.12}, "O": {"Vzz_1e21_V_per_m2": -7.22, "asymmetry": 0.14, "isotope": "17O", "quadrupole_coupling_size_MHz": 4.47, "highest_NQR_line_MHz": 1.33}, "F1": {"Vzz_1e21_V_per_m2": -9.72, "asymmetry": 0.53}, "F2": {"Vzz_1e21_V_per_m2": -6.37, "asymmetry": 0.72}, "F3": {"Vzz_1e21_V_per_m2": 11.6, "asymmetry": 0.45}, "F4": {"Vzz_1e21_V_per_m2": 6.76, "asymmetry": 0.36}, "F5": {"Vzz_1e21_V_per_m2": -10.4, "asymmetry": 0.22}, "F6": {"Vzz_1e21_V_per_m2": 5.93, "asymmetry": 0.74}, "F7": {"Vzz_1e21_V_per_m2": 8.78, "asymmetry": 0.66}, "F8": {"Vzz_1e21_V_per_m2": -9.01, "asymmetry": 0.77}, "F9": {"Vzz_1e21_V_per_m2": -3.23, "asymmetry": 0.57}, "F10": {"Vzz_1e21_V_per_m2": 12.4, "asymmetry": 0.49}, "F11": {"Vzz_1e21_V_per_m2": 5.32, "asymmetry": 0.85}}}, "structure": {"cell": {"a": 5.453, "b": 5.649, "c": 7.588, "alpha": 95.45, "beta": 93.95, "gamma": 91.82}, "sites": [["Cu", "1a", 0, 0, 0], ["Cu", "1a", -0.0259, 0.626, 0.7069], ["Cu", "1a", 0.4302, 0.8621, 0.3481], ["Cu", "1a", 0.4789, 0.4955, 0.0227], ["Cu", "1a", 0.5643, 0.0018, 0.824], ["Cu", "1a", 0.9325, 0.3289, 0.3439], ["Mg", "1a", 0.4578, 0.4569, 0.537], ["O", "1a", 0.8733, 0.9234, 0.7739], ["F", "1a", 0.0876, 0.0509, 0.2527], ["F", "1a", 0.1214, 0.3478, 0.5775], ["F", "1a", 0.1962, 0.6368, 0.9245], ["F", "1a", 0.3026, 0.5395, 0.3004], ["F", "1a", 0.3241, 0.1779, 0.9498], ["F", "1a", 0.3633, 0.7999, 0.5929], ["F", "1a", 0.5768, 0.1623, 0.4254], ["F", "1a", 0.5858, 0.8153, 0.1281], ["F", "1a", 0.6315, 0.436, 0.7615], ["F", "1a", 0.77, 0.3556, 0.1176], ["F", "1a", 0.7749, 0.5973, 0.4578]], "relaxed_in": "r²SCAN+U (U = 3 eV on Cu)", "starting_structure": "a calculated one from the Materials Project"}, "ground_state": {"method": "r²SCAN+U", "program": "dft", "energy_above_hull_meV_per_atom": 107, "magnetic_order": "antiferromagnetic"}, "notes_on_the_results": {"notes": ["By Löwdin's projections, Cu3's d orbitals hold 9.19 electrons, and dxy + dx²−y² − (dxz + dyz)/2 − dz² is −0.73, with z along the axis of Vzz; Cu4's d orbitals hold 9.17 electrons, and dxy + dx²−y² − (dxz + dyz)/2 − dz² is −0.75, with z along the axis of Vzz; Cu6's d orbitals hold 9.16 electrons, and dxy + dx²−y² − (dxz + dyz)/2 − dz² is −0.77, with z along the axis of Vzz. These counts move charge from anions to cations, so they compare only between sites with like neighbours, and to about 0.03 electron. A positive imbalance makes Vzz more positive, but uneven p orbitals, which aren't counted, often outweigh it.", "Where the asymmetry is near 1, Vzz's sign and axis say little.", "The remaining notes are on the crystal's structure and ground state.", "The crystal's relaxation moved far from the starting structure.", "Another structure of this formula, one from the Materials Project in space group P1 too but with its atoms arranged differently, lies 22 meV per atom below the crystal.", "The electrons with a U may settle in several states, and this is the lowest that a search found in this cell."]}, "run_times": {"this_property": ["r²SCAN+U single point with electric field gradients (38 atoms, 84 k-points, spin-polarised): 2.6 min on 16 vCPUs (AMD EPYC).", "r²SCAN+U single point (38 atoms, 84 k-points, spin-polarised): 3.3 min on 16 vCPUs (AMD EPYC).", "Together these used 94 vCPU-minutes."]}}